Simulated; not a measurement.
{"formula": "Sr11Os4O24", "space_group": "C2/c", "property": "band gap", "method": {"name": "HSE06, without phonons or spin–orbit coupling", "program": "dft", "known_error": "In our one test on a magnet of a 4d or 5d metal HSE06's gap was about 2 eV wider than the measured one, and in 44 magnetic insulators of 3d metals it missed by 0.7 eV on average."}, "notes": ["HSE06 with spin–orbit coupling isn't set up here for magnets.", "Spin–orbit coupling, which is left out, may change this gap.", "An atomic sphere holds only a third to three quarters of a 4d or 5d ion's spin.", "Coordinates of k are in the reciprocal axes of the conventional cell.", "The remaining notes are on the crystal's structure and ground state.", "The ground state's band edges weren't searched for again with spin–orbit coupling, so its gap with that may be too wide. The ground state's two gaps alone don't show whether spin–orbit coupling has inverted the bands.", "The magnetic orders were compared without spin–orbit coupling, which is strong on Os, and can change which is lowest.", "r²SCAN can choose the wrong magnetic order, or give one to a crystal that really has none."], "caution": "Some of these results are doubtful; see the notes after them.", "structure": {"cell": {"a": 16.53, "b": 16.03, "c": 11.689, "beta": 134.98}, "sites": [["Sr", "4e", 0, 0.1121, 0.25], ["Sr", "4e", 0, 0.6383, 0.25], ["Sr", "4e", 0, 0.8766, 0.25], ["Sr", "8f", 0.0238, 0.2809, 0.4876], ["Sr", "8f", 0.2049, 0.1372, 0.1922], ["Sr", "8f", 0.2135, 0.469, 0.4395], ["Sr", "8f", 0.237, 0.1127, 0.7821], ["Os", "4a", 0, 0, 0], ["Os", "4b", 0, 0.5, 0], ["Os", "4c", 0.25, 0.25, 0], ["Os", "4d", 0.25, 0.25, 0.5], ["O", "8f", 0.0128, 0.1176, 0.537], ["O", "8f", 0.075, 0.4161, 0.1534], ["O", "8f", 0.0973, 0.4759, 0.9709], ["O", "8f", 0.1042, 0.4213, 0.6672], ["O", "8f", 0.116, 0.0027, 0.5039], ["O", "8f", 0.1205, 0.0181, 0.239], ["O", "8f", 0.1234, 0.2262, 0.2766], ["O", "8f", 0.1325, 0.2687, 0.0037], ["O", "8f", 0.1376, 0.2529, 0.7724], ["O", "8f", 0.1723, 0.334, 0.4983], ["O", "8f", 0.1872, 0.1712, 0.5414], ["O", "8f", 0.2255, 0.1326, 0.9886]], "relaxed_in": "r²SCAN", "starting_structure": "a measured one from the Crystallography Open Database"}, "values": {"band_gap_eV": 1.3, "gap_type": "indirect, but nearly direct", "valence_top_at": "zone-boundary point k = (0.5, 0.5, 0)", "conduction_bottom_at": "Γ", "least_direct_gap_eV": 1.32, "least_direct_gap_at": "Γ", "band_gap_with_spin_orbit_eV": null, "sizes_of_the_largest_moments_within_atomic_spheres_μB": {"Os": 0.88}}, "ground_state": {"method": "r²SCAN", "program": "dft", "energy_above_hull_meV_per_atom": 0, "band_gap_eV": 0.23, "band_gap_with_spin_orbit_eV": 0.15, "magnetic_order": "antiferromagnetic"}, "notes_on_the_results": {"notes": ["HSE06 can hold up moments and open a false gap in a compound of a 4d or 5d metal that is really a metal, as many ruthenates and molybdates are.", "The remaining notes are on the crystal's structure and ground state.", "The crystal's structure is within 0.1 Å of space group I4_1/a."]}, "run_times": {"this_property": ["HSE06 single point with band energies, 2 runs (78 atoms, 4 k-points, spin-polarised): 3.3 min (bands at 2 k-points) and 3.8 min (bands at 5 k-points) on 32 vCPUs (Intel Xeon)."]}}